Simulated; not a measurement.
{"material": "amorphous Hf oxynitride with 46% N", "nominal_atomic_percent": {"Hf": 38.08, "N": 28.48, "O": 33.44}, "how_its_cells_were_made": "The learned potential PET-MAD-S 1.6 cooled 6 melts of about 98 atoms (starting temperature 4500 K) at 98 to 300 K/ps, with its pressure corrected to DFT's, to 45% of their starting temperature, and then to 300 K in a few ps. VASP, in r²SCAN+rVV10 without spin, then relaxed each glass's atoms and volume at 0 K. Springs kept the hot anions from pairing. So fast a quench leaves more disorder than a real glass has, and the composition may really crystallise or unmix.", "cell": "Number 2 of 6. One cell's values scatter about the glass's.", "atoms_in_the_cell": {"Hf": 37, "N": 28, "O": 32}, "structure": {"method": "A learned potential's quench, last relaxed in r²SCAN+rVV10 by our DFT code.", "cubic_cell_side_angstrom": 10.821, "positions_angstrom": {"Hf": [[4.55, 1.81, 0.39], [6.87, 6.69, 6.9], [4.24, 5.26, 5.49], [7.53, 9.57, 7.98], [3.1, 9.54, 10.41], [1.08, 5.87, 4.83], [0.82, 6.83, 7.87], [10.16, 9.79, 9.55], [3.86, 7.85, 7.35], [8.47, 4.2, 5.16], [4.45, 4.55, 8.73], [9.61, 9.12, 5.47], [0.3, 1.26, 4.67], [8.14, 4.11, 8.73], [1.43, 4.67, 10.37], [7.28, 4.65, 0.92], [0.91, 1.48, 10.76], [9.76, 6.58, 10.47], [8.09, 1.13, 0.2], [5.38, 1.41, 8.26], [2.99, 2.58, 5.52], [6.36, 2.53, 3.41], [2.45, 0.27, 7.71], [5.97, 10.13, 2.25], [0.21, 3.4, 7.58], [8.06, 7.71, 2.08], [4.66, 4.94, 2.22], [5.23, 7.81, 4.15], [9.85, 4.25, 2.42], [1.96, 8.72, 4.8], [10.6, 9.6, 1.97], [2.78, 10.71, 2.53], [2.44, 7.1, 1.56], [5.01, 10.58, 5.55], [5.8, 7.24, 10.64], [1.99, 3.22, 2.5], [8.55, 1.26, 6.5]], "N": [[4.09, 10.59, 8.88], [5.64, 3.17, 1.47], [1.35, 1.81, 6.51], [6.79, 8.72, 3.46], [6.33, 6.28, 1.74], [1.27, 10.7, 9.44], [2.77, 4.84, 1.34], [8.18, 5.15, 6.93], [10.1, 0.44, 0.65], [4.11, 1.24, 6.57], [3.89, 7.73, 0.14], [6.67, 0.29, 6.99], [9.37, 0.32, 4.95], [1.76, 9.29, 1.3], [4.89, 3.85, 4.0], [8.02, 3.73, 2.95], [4.97, 6.11, 7.46], [0.96, 10.24, 3.83], [2.51, 1.67, 1.17], [2.29, 4.33, 4.38], [0.4, 7.88, 6.01], [3.93, 9.47, 3.83], [2.99, 6.94, 5.74], [10.54, 5.08, 9.09], [9.55, 8.47, 0.6], [4.33, 10.6, 1.08], [9.05, 5.82, 1.45], [9.43, 10.23, 7.5]], "O": [[6.76, 8.78, 0.82], [0.78, 5.12, 6.69], [9.46, 8.55, 3.4], [5.41, 5.2, 10.37], [7.29, 0.8, 1.96], [0.93, 6.5, 0.31], [6.14, 6.15, 5.07], [3.75, 3.89, 6.84], [7.3, 2.58, 5.35], [2.61, 5.35, 8.93], [0.16, 2.63, 3.25], [1.39, 7.29, 3.35], [9.26, 2.48, 8.15], [6.21, 1.2, 10.14], [7.88, 5.76, 9.94], [10.24, 7.88, 8.86], [8.17, 10.38, 9.74], [4.0, 2.63, 9.44], [5.61, 0.7, 3.91], [2.56, 1.59, 3.81], [1.19, 2.82, 9.27], [9.87, 2.93, 5.78], [10.08, 5.2, 4.17], [8.05, 8.25, 6.38], [0.43, 3.48, 0.98], [5.4, 8.61, 6.16], [6.32, 3.34, 8.31], [2.27, 8.07, 8.56], [3.94, 6.65, 3.07], [6.53, 7.91, 8.73], [2.92, 9.66, 6.39], [8.3, 3.11, 10.68]]}}, "density": {"method": "The volume that VASP's r²SCAN+rVV10 gave after the learned potential's quench.", "known_error": "It was 4% from the measured density (root mean square) in 45 oxide glasses and dense films.", "g_per_cm3": 9.84}, "thermal_conductivity": {"method": "Calculated by the harmonic theory of Allen and Feldman, in r²SCAN+rVV10 without spin, by our plane-wave PAW DFT code. That relaxed the cell's atoms again at its volume, to 0.003 eV/Å, and found its force constants by perturbation theory, at 500 eV and Γ. They were interpolated to 4×4×4 wavevectors, with the long-ranged forces of the Born charges. A mode's diffusivity sums its couplings to the others by the heat flux, and we gave that sum's delta function a Gaussian's standard deviation of 1.2 meV, which is four spacings of the lower half of the modes. The modes have Bose–Einstein statistics, and the structure is frozen at every temperature. Anharmonicity, the long free paths of sound waves, any electrons' heat and a film's interfaces are left out.", "known_error": "It usually reads low, and it failed its check on films. For about 55 bulk oxide glasses at room temperature, it gave a median 0.8 of the measured value, and 0.65 to 1.1 for eight in ten. About a quarter of those were measured as diffusivities, which we multiplied by our own heat capacities. For 19 oxide and nitride films the median was 0.8 too, but that range was 0.5 to 1.6, and it predicted the changes between one laboratory's films no better than assuming none. In–Zn and In–Ga–Zn oxides read 0.45 to 0.75, and no oxide of Hf or Zr could be checked. Other temperatures are nearly unchecked, and the cold values can be much lower still, as Si₃N₄'s was at 100 K.", "at_300_k_w_per_m_k": 0.768, "along_x_y_and_z_at_300_k_w_per_m_k": [0.732, 0.802, 0.772], "by_temperature_w_per_m_k": {"100 K": 0.398, "150 K": 0.529, "200 K": 0.633, "250 K": 0.711, "300 K": 0.768, "400 K": 0.841, "500 K": 0.882, "600 K": 0.907}}, "dielectric_response": {"method": "Perturbation theory in r²SCAN+rVV10 by our DFT code, on a shifted 2×2×2 mesh, with the ions' part from the harmonic modes at Γ. One soft mode can dominate that part in a cell.", "known_error": "These weren't themselves checked against measurements. In 356 oxide cells both constants were a median 2% above those of a method in VASP, whose static constant erred by about 25% against measured oxides. That one was 1.6 to 1.8 times too high for five of nine films with much La or Zr, and only 0.4 to 0.6 of the four highest measured constants, those of Nb₂O₅, SrTa₂O₆, LaLuO₃ and a bismuth borate.", "electronic_dielectric_constant": 5.85, "static_dielectric_constant": 28.0, "mean_born_charges_e": {"Hf": 4.89, "N": -3.35, "O": -2.72}}, "notes_on_the_results": {"remarks": ["2 of the 6 melts showed Bragg peaks at first, and ended amorphous only when cooled again, faster."]}, "run_times": ["r²SCAN+rVV10 relaxation, perturbation theory with a field and Allen–Feldman sums in our DFT code (97 atoms): 918 s on 16 vCPUs (AMD EPYC)."]}